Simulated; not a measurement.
{"formula": "MgScS2", "space_group": "R-3m", "property": "Bader charges", "method": {"name": "r²SCAN, with Bader's analysis of the density", "program": "our DFT code", "known_error": "In our tests on over 100 crystals, our DFT code's and VASP's mean charges of an element differed by 0.01 e in the median, and by about 0.3 e at most, in perchlorates, where our DFT code's match a calculation with all the electrons."}, "notes": ["A Bader charge is not an oxidation state: in a salt it's usually smaller, and in an alloy it also counts how the atoms share the space.", "Our own script averages the atoms' charges, and gives any maximum of the density on a bond between two like atoms of a non-metal or metalloid to those atoms.", "Electrons between the atoms, as in an electride, count as an atom's unless the density has a maximum there."], "values": {"mean_charges_e": {"Mg": 1.71, "Sc": 1.63, "S": -1.67}, "mean_basin_volumes_Å3": {"Mg": 5.5, "Sc": 11.0, "S": 27.1}}, "structure": {"cell": {"a": 3.639, "c": 18.508}, "sites": [["Mg", "3a", 0, 0, 0], ["Sc", "3b", 0, 0, 0.5], ["S", "6c", 0, 0, 0.2523]], "relaxed_in": "r²SCAN", "starting_structure": "a calculated one from the Alexandria database"}, "ground_state": {"method": "r²SCAN", "program": "our DFT code", "energy_above_hull_meV_per_atom": 91, "magnetic_order": "none"}, "run_times": {"this_property": ["Our DFT code, r²SCAN single point with Bader charges (4 atoms, 2,916 k-points): 16 s on 4 vCPUs (Intel Xeon)."]}}